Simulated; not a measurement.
{"step": "MoH2Cp2* → MoH2(cyclo[CCHCHCHCH])(Cp)* + H*", "covered_by": "NH*, 8 in the cell, or 4.6 a nm²", "abbreviations": {"Cp": "cyclopentadienyl, C5H5"}, "face": "Mo(110)", "about": "Part of a network of reactions for the thermal atomic layer deposition of Mo on itself. The slab was cut from the crystal at rev-vdW-DF2's lattice (a = 3.149 Å), and is 6.7 Å thick, with its lowest 50% of atoms held. In rev-vdW-DF2's tests of this slab with Cl, CO and an adatom, a finer k-mesh than the energies' moved an energy of adsorption by up to 0.03 eV (1.5%), a wider cell (where the site was the same) by 0.02 eV (0.8%), and more held layers by 0.02 eV (0.9%), where the percentages are of those energies' mean size. ", "method": "Plane-wave PAW DFT in our DFT code. rev-vdW-DF2 made the structures and vibrations, from starts that learned potentials proposed, and r²SCAN+rVV10, optB88-vdW and RPBE are single points on those structures. optB88-vdW is close kin to rev-vdW-DF2, so their agreement shows little. RPBE has no dispersion, so it binds large fragments too weakly, to the slab and to each other. A star marks what is adsorbed. Energies are electronic, with no zero-point energy unless they say so. PET-MAD ran with D3 dispersion. The slab is Mo100, with its lowest 50 atoms held, in a cell of 1.75 nm² by 25 Å, with a dipole correction. Its k-mesh is 2×2 shifted for structures and 3×3 for energies, which are extrapolated from a Gaussian smearing of 0.2 eV. Each energy had a search for lower electronic states. rev-vdW-DF2's also tested for a magnet, and the other methods have spin only where it found one. In a bond or a structure the slab's atoms are marked (s) and the layer's (l), and z is from the slab's highest atom under the layer alone. Atoms count as bonded within 1.22 times the sum of their covalent radii plus 0.1 Å, and hollows of different stacking aren't told apart. Wavenumbers are with the slab held still, so by the reduced mass the stretch of a bond to one of its atoms is too low, by up to about half where that atom is much the lighter. The layer is held still too, so the stretch of a heavy atom's bond to one of its light atoms can be several times too low. The layer's copies are spectators, and whatever the equation names is added to them. Every structure has that same count, which stay whole on the slab but are arranged anew, and its energy is taken against the layer alone, as its own search arranged it, which needn't be the lowest way. What is added can squeeze the spectators into the rest of a small cell, which can cost more than on a wide face at this coverage. Only a metal atom that is added, bare or in a complex, may bond to spectators, and not if one of its ligands is their like. Any other bond to one counts as another species, and so as another step. Whether such a layer would form, or last at a process's temperature, isn't tested here. Each reactant and product is at its lowest found, in a cell of its own with the whole layer. But MoH2Cp2* was sought by landing the free molecule, so a lower form may lie behind a barrier. A path may pass through such a form, and the values still count from the given one.", "the_layer_alone_in_rev-vdW-DF2": {"copies_by_their_bonds": {"N to 3 Mo": 6, "N to 4 Mo": 2}}, "search": "The learned potential PET-MAD began 18 scans and 40 guesses with the bonds half made, tried tops in 112 further arrangements of the spectators, and refined the lowest. A further search put DFT's top on the clean face among the spectators. DFT tried only the lowest few paths, and a lower one may exist. Moves between sites, of the spectators too, are taken to be faster than the step.", "known_errors": ["Against 15 barriers of small molecules on Ru, Rh, Ir and NiAl, derived from measurements (three are those of functionals that match molecular beams, one of them RPBE), the mean absolute error was 0.41 eV (46% of the mean size) in rev-vdW-DF2, 0.50 (55%) in r²SCAN+rVV10, 0.35 (39%) in optB88-vdW and 0.16 (18%) in RPBE. On average rev-vdW-DF2 put the 7 from the gas 0.56 eV (77%) too low, the 5 splittings on the surface 0.29 eV (31%) too low and the 3 recombinations 0.28 eV (22%) too high. In rev-vdW-DF2, 29 differences between them of over 0.2 eV (0.87 on average) were 58% off, and 86% had the right sign. So rev-vdW-DF2 missed our pass mark (0.2 eV and 25%, with differences under 50% off and 85% right in sign). RPBE met it. Trends between faces are barely tested. No measured case had a halogen, a precursor or a large ligand, or was on Mo or a silicide.", "In all 26 whole reactions that were checked against tabulated enthalpies (of metal halides, carbonyls and RuO₄), all four methods put the way from the gaseous precursor to the film too far uphill, by a mean 1.6 to 1.9 eV a molecule (47% to 57% of the mean size). Their spread doesn't show this error, and how it's shared among the steps is unknown.", "That check is of clean faces. Among spectators only two values were checked, water's binding among O on Ru and CO's barrier to burning among O on Rh (with 0.44 of a layer, against the measured 0.5), and the mean absolute error was 0.18 eV (20% of the mean size) in rev-vdW-DF2, 0.33 (37%) in r²SCAN+rVV10, 0.18 (21%) in optB88-vdW and 0.27 (30%) in RPBE. These are too few for a pass.", "A lower arrangement may exist. A fragment that is no step's reactant has seldom had such a start.", "Of 161 random states and tops on covered faces, a search twice as long from another seed found one lower by over 0.1 eV for 29 (18%), by 1.12 eV at most, and only a higher one for 25. It found one for 1 of the 2 that had none.", "In 14 random cases with no spin in the narrower cells, VASP's r²SCAN+rVV10 gave the saddles' heights over their two ends within 0.008 eV of this program's on average (1.0% of their mean size), and 0.04 eV at worst."], "outcome": "The top is a saddle that was converged on DFT's forces, with a negative curvature along its mode. DFT relaxations from its two sides gave the structures before and after it. Those could stop at 0.05 eV/Å, so either may be a shelf and no true minimum.", "top_above_the_reactants_eV": {"covered": {"r²SCAN+rVV10": 1.3, "optB88-vdW": 1.32, "RPBE": 1.34}, "clean": {"rev-vdW-DF2": 0.95, "r²SCAN+rVV10": 0.98, "optB88-vdW": 1.02, "RPBE": 1.01}}, "top_above_the_free_molecule_eV": {"covered": {"rev-vdW-DF2": -2.74, "r²SCAN+rVV10": -3.01, "optB88-vdW": -2.5, "RPBE": -0.32, "range": "2.69 eV, 126% of their mean size (0.51 eV without RPBE)", "signs": "agree"}, "clean": {"rev-vdW-DF2": -3.67, "r²SCAN+rVV10": -4.05, "optB88-vdW": -3.4, "RPBE": -1.33}}, "rise_of_the_top_from_the_clean_face_eV": {"r²SCAN+rVV10": 1.04, "optB88-vdW": 0.9, "RPBE": 1.01, "signs": "agree"}, "entrance": "PET-MAD pressed the molecule through the layer onto the slab and lifted it off in several ways, and DFT relaxed only the highest point of the lowest one or two, with the height of its centre held and springs that keep its bonds from stretching far, which can raise it. A point whose layer then moved by over 0.8 Å is passed over, so the easiest way in may be lower. It lay 3.2 Å from the slab, and at -0.43 eV against the free molecule in rev-vdW-DF2. So no clear barrier over the gas was seen, but the potential may hide one further in. The layer moved by up to 0.4 Å in that relaxation, so a point further in may lie higher.", "rates": {"about": "By transition-state theory, at kT/h over the highest in free energy of the top and the two sides, with no tunnelling, diffusion or count of equivalent paths. Where two fragments meet, a constant is per site, and is to be multiplied by both coverages. The adsorbate's atoms vibrate harmonically on a rigid slab, with imaginary modes and those under 50 cm⁻¹ raised to that, which understates the entropy of what is loosely bound. They leave out the layer's own vibrations and the entropy of its arrangements. The products apart have no energy here, so no rise to them is counted.", "°C": [200, 300, 400], "forward": {"rev-vdW-DF2_zero_point_change_to_the_top_eV": -0.18, "rev-vdW-DF2_prefactor_over_the_top_at_300_°C_per_s": "1.5e+13", "log10_rate_constant_per_s": {"rev-vdW-DF2": [1.8, 3.8, 5.3], "r²SCAN+rVV10": [1.2, 3.4, 4.9], "optB88-vdW": [0.9, 3.1, 4.7], "RPBE": [0.8, 3.0, 4.6], "range": [1.0, 0.8, 0.7], "range_without_RPBE": [0.9, 0.7, 0.6]}}, "from_the_gas": {"about": "Of an ideal gas that is trapped at every collision, and then either leaves or takes this step, on 15 sites a nm². It assumes a free way to where the path begins, which may be a ready hole in the layer, so the real chance may be orders of magnitude lower.", "collisions_per_site_and_s_at_10_Pa": [5300.0, 4900.0, 4500.0], "log10_chance_per_collision_if_the_way_in_is_free": {"rev-vdW-DF2": [0.0, 0.0, 0.0], "r²SCAN+rVV10": [0.0, 0.0, 0.0], "optB88-vdW": [0.0, 0.0, 0.0], "RPBE": [0.0, -0.1, -0.4], "range": [0.0, 0.1, 0.4], "range_without_RPBE": [0.0, 0.0, 0.0]}}}, "in_rev-vdW-DF2": {"apart": {"MoH2Cp2*": "Mo to 4 Mo; C to 2 Mo (×4); C to 1 Mo; H to 1 Mo (×2)"}, "along_the_path": {"before": {"eV_against_the_top_on_the_structures_mesh": -0.87, "parting_C20–H21_Å": 1.1, "bonded": "Mo to 4 Mo; C to 1 Mo (×2); C to 2 Mo (×2); C to 3 Mo; H to 1 Mo (×2)"}, "top": {"eV_against_the_top_on_the_structures_mesh": 0.0, "parting_C20–H21_Å": 1.53, "bonded": "Mo to 4 Mo; C to 1 Mo (×3); C to 2 Mo; C to 3 Mo; H to 1 Mo (×3)"}, "after": {"eV_against_the_top_on_the_structures_mesh": -0.87, "parting_C20–H21_Å": 3.02, "bonded": "Mo to 4 Mo; C to 1 Mo (×3); C to 2 Mo; C to 3 Mo; H to 3 Mo; H to 1 Mo (×2)"}}, "at_the_top": {"bonds_to_the_slab_Å": {"Mo1–Mo(s)": [2.7, 2.73, 2.84, 3.27], "C12–Mo(s)": [2.23], "C14–Mo(s)": [2.42], "C16–Mo(s)": [2.28], "C18–Mo(s)": [2.27, 2.54], "C20–Mo(s)": [2.12, 2.36, 2.55], "H21–Mo(s)": [1.85], "H22–Mo(s)": [1.89], "H23–Mo(s)": [1.94]}, "own_bonds_Å": {"Mo1–C2": 2.39, "Mo1–C4": 2.34, "C2–C4": 1.43, "Mo1–C6": 2.3, "C4–C6": 1.43, "Mo1–C8": 2.31, "C6–C8": 1.44, "Mo1–C10": 2.36, "C2–C10": 1.42, "C8–C10": 1.43, "Mo1–C12": 2.35, "Mo1–H13": 2.08, "C12–H13": 1.15, "C12–C14": 1.51, "C14–C16": 1.43, "C16–C18": 1.44, "C12–C20": 1.51, "C18–C20": 1.48, "Mo1–H22": 1.85, "Mo1–H23": 1.86}, "bader_charge_e": -1.71, "bader_charges_e": {"Mo1": 0.86, "C2": -0.15, "C4": -0.13, "C6": -0.15, "C8": -0.14, "C10": -0.12, "C12": -0.32, "C14": -0.19, "C16": -0.15, "C18": -0.27, "C20": -0.44}, "work_function_eV": {"the_layer_alone": 3.69, "with_it": 3.28}, "wavenumbers_cm-1": "1126i 45 68 70 102 122 137 158 216 258 290 302 330 332 348 387 430 497 562 571 580 607 621 713 722 734 759 775 778 803 809 817 833 845 854 880 888 952 983 985 987 1010 1036 1041 1051 1056 1087 1097 1159 1180 1230 1233 1277 1304 1313 1338 1351 1397 1403 1532 2491 2848 3015 3054 3096 3130 3135 3143 3151", "to_the_nearest_spectators_Å": ["H5–H(l) 2.73", "H17–H(l) 2.77", "H11–H(l) 2.93"]}}, "doubts": ["Some of these results are doubtful; see the notes after them."], "notes_on_the_results": {"doubts": ["MoH2Cp2* has a ring that lies on the surface, and holds its Mo by only one carbon, so it's well on the way to splitting.", "MoH2Cp2* on the clean face has a ring that lies on the slab, and holds its Mo by only one carbon, so it's well on the way to splitting.", "In rev-vdW-DF2 2 of 5 starts of MoH2Cp2* on the clean face didn't stay as they were. The lowest of those became MoH2(cyclo[CCHCHCHCH])(Cp)* + H*, 0.69 eV below the given state, which may be short-lived.", "On PET-MAD 19 of 64 starts of MoH2Cp2* on the clean face broke up, so it may split as it lands. Its state is only the lowest that stayed whole."]}, "run_times": ["a search for a fragment's layers with the learned potential PET-MAD (158 atoms): 1,638 s on 16 vCPUs (AMD EPYC).", "anneals by molecular dynamics, and relaxations with a learned potential, and not DFT (116 atoms): 90 s on one shared H100.", "relaxations with a learned potential, and not DFT (116 atoms): 1 s on one shared H100.", "rev-vdW-DF2 relaxation of a slab in our DFT code, 4 runs (116 atoms): 128 to 155 s each on 16 vCPUs (AMD EPYC).", "rev-vdW-DF2 single point on a slab in our DFT code, with a search for lower electronic states, 4 runs (116 to 139 atoms): 83 to 2,232 s each on 16 vCPUs (AMD EPYC, Intel Xeon).", "a search for a fragment's poses with the learned potential PET-MAD (123 atoms): 732 s on 16 vCPUs (AMD EPYC).", "a search for a step's saddles with the learned potential PET-MAD, 3 runs (123 to 139 atoms): 778 to 2,736 s each on 16 vCPUs (AMD EPYC, Intel Xeon).", "a search for a fragment's poses among spectators with the learned potential PET-MAD (139 atoms): 2,555 s on 16 vCPUs (Intel Xeon).", "rev-vdW-DF2 search for a saddle and its ends in our DFT code, with the learned potential PET-MAD choosing the steps, 2 runs (139 atoms): 2,406 to 4,336 s each on 16 vCPUs (AMD EPYC, Intel Xeon).", "r²SCAN+rVV10 single point on a slab in our DFT code, with a search for lower electronic states, 2 runs (116 to 139 atoms): 386 to 458 s each on 16 vCPUs (AMD EPYC, Intel Xeon).", "optB88-vdW single point on a slab in our DFT code, with a search for lower electronic states, 2 runs (116 to 139 atoms): 137 to 232 s each on 16 vCPUs (AMD EPYC, Intel Xeon).", "RPBE single point on a slab in our DFT code, with a search for lower electronic states, 2 runs (116 to 139 atoms): 105 to 365 s each on 16 vCPUs (AMD EPYC, Intel Xeon).", "rev-vdW-DF2 force constants of an adsorbate by finite differences in our DFT code, 4 runs (139 atoms): 1,743 to 5,071 s each on 16 vCPUs (AMD EPYC, Intel Xeon)."]}